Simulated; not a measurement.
{"formula": "Mn2NiAl3", "space_group": "P4/mmm", "property": "magnetic moments under pressure", "method": {"name": "r²SCAN, from cells of slightly less and more volume with the shape and atoms relaxed, at 0 K", "program": "dft", "known_error": "In our tests of r²SCAN on three strongly magnetic metals, the net moment's fall with pressure was within 12% of the measured one in two of them, but three times too small in YFe₂, and in 29 crystals whose d ln m/d ln V was 1 or more, another meta-GGA found no magnetic order in half, and typically differed by a factor of two in the rest."}, "notes": ["r²SCAN can give V, Cr or Mn moments that are too large, or that the real metal lacks, and may then make it far too soft. In one test, on ten metals in which a third or more of the atoms were of those elements and had at least 1 μB, three bulk moduli were 24 to 43% below the measured ones, and the rest within 18%.", "The remaining notes are on the crystal's structure and ground state.", "r²SCAN can give a metal moments that are too large, or that the real one lacks, and can choose the wrong order.", "r²SCAN's large moments on Mn made several metals' volumes over 5% too large in our tests."], "structure": {"cell": {"a": 2.795, "c": 10.057}, "sites": [["Mn", "2g", 0, 0, 0.3234], ["Ni", "1a", 0, 0, 0], ["Al", "1d", 0.5, 0.5, 0.5], ["Al", "2h", 0.5, 0.5, 0.1484]], "relaxed_in": "r²SCAN", "starting_structure": "a calculated one from the Alexandria database"}, "values": {"log_moment_slope_with_log_volume": 1.46, "hydrostatic_bulk_modulus_GPa": 102}, "ground_state": {"method": "r²SCAN", "program": "dft", "energy_above_hull_meV_per_atom": 7, "magnetic_order": "antiferromagnetic"}, "notes_on_the_results": {"notes": ["With 2% less and more volume (steps of 0.02 in ln V), and the shape and atoms relaxed, in the same magnetic order, the pressure changes by +2.12 and −1.97 GPa, which is a bulk modulus of 102 GPa. Each 1% of volume changes a by 0.29% and c by 0.43%.", "The integral of the spin density's size, which is 1.15 μB per atom, changes by −3.04% when squeezed and by +2.81% when stretched, so d ln m/d ln V is 1.46."]}, "run_times": {"this_property": ["r²SCAN relaxation in a fixed cell, 7 runs (12 atoms, 676 k-points, spin-polarised): from 14 s (3 steps) to 34 s (4 steps) on 16 vCPUs (AMD EPYC), summing to 2.4 min."]}}